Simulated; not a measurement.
{"formula": "BiCdO3", "space_group": "R3", "property": "electric field gradients and quadrupole couplings", "method": {"name": "r²SCAN", "program": "dft", "known_error": "In our tests on 74 crystals, 83 quadrupole couplings of various elements lay typically 10% from the measured ones, and within 25% four times in five, though small ones can be far off."}, "notes": ["The gradients are for atoms at rest. Vzz is the tensor's principal value of largest size. A coupling is the size of eQVzz/h, for the isotope's tabulated quadrupole moment Q (Stone, IAEA, INDC(NDS)-0833, 2021, and for Bi arXiv:2503.19488). A site's number counts its element's sites in the structure's order. The gradients are calculated with harder PAW data than usual, which can change the gradients at elements other than Bi by about a tenth.", "Spin–orbit coupling is left out, which can move the gradients at and beside Bi. In our tests it moved some heavy elements' by next to nothing, and Bi's in Bi₂Se₃ by over half.", "The remaining notes are on the crystal's structure and ground state.", "The gap of an oxide of Zn, Cd, In or tetravalent Sn in r²SCAN is often half the real one."], "structure": {"cell": {"a": 5.816, "c": 14.757}, "sites": [["Bi", "3a", 0, 0, 0], ["Bi", "3a", 0, 0, 0.287], ["Cd", "3a", 0, 0, 0.5045], ["Cd", "3a", 0, 0, 0.7756], ["O", "9b", 0.013, 0.3828, 0.5547], ["O", "9b", 0.023, 0.7338, 0.3811]], "relaxed_in": "r²SCAN", "starting_structure": "a calculated one from the Materials Project"}, "values": {"sites": {"Bi1": {"Vzz_1e21_V_per_m2": 16.0, "asymmetry": 0.0, "Vzz_axis": "along c", "isotope": "209Bi", "quadrupole_coupling_size_MHz": 163, "highest_NQR_line_MHz": 27.2}, "Bi2": {"Vzz_1e21_V_per_m2": 7.33, "asymmetry": 0.0, "Vzz_axis": "along c", "isotope": "209Bi", "quadrupole_coupling_size_MHz": 74.8, "highest_NQR_line_MHz": 12.5}, "Cd1": {"Vzz_1e21_V_per_m2": 3.85, "asymmetry": 0.0}, "Cd2": {"Vzz_1e21_V_per_m2": 5.06, "asymmetry": 0.0}, "O1": {"Vzz_1e21_V_per_m2": 9.06, "asymmetry": 0.51, "isotope": "17O", "quadrupole_coupling_size_MHz": 5.61, "highest_NQR_line_MHz": 1.61}, "O2": {"Vzz_1e21_V_per_m2": 7.12, "asymmetry": 0.41, "isotope": "17O", "quadrupole_coupling_size_MHz": 4.41, "highest_NQR_line_MHz": 1.28}}}, "ground_state": {"method": "r²SCAN", "program": "dft", "energy_above_hull_meV_per_atom": 22, "magnetic_order": "none"}, "notes_on_the_results": {"notes": ["By Löwdin's projections, Bi1's p orbital along the axis of Vzz holds 0.54 electrons, and the two across it 0.55 each on average; Bi2's p orbital along the axis of Vzz holds 0.58 electrons, and the two across it 0.57 each on average. These counts move charge from anions to cations, so they compare only between sites with like neighbours, and to about 0.03 electron. In our tests an imbalance of under 0.2 electron followed the gradient poorly.", "The remaining notes are on the crystal's structure and ground state.", "Another structure of this formula, one from our own calculations in space group R3 too but with its atoms arranged differently, lies 17 meV per atom below the crystal."]}, "run_times": {"this_property": ["r²SCAN single point with electric field gradients (10 atoms, 320 k-points, 800 eV cutoff): 33 s on 4 vCPUs (Intel Xeon).", "r²SCAN single point (10 atoms, 320 k-points): 21 s on 4 vCPUs (Intel Xeon).", "Together these used 3.6 vCPU-minutes."]}}